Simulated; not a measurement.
{"formula": "Ta2VAu2", "space_group": "I4/mmm", "property": "orbital make-up of the electronic states", "method": {"name": "r²SCAN, with Löwdin's projections of the states", "program": "our DFT code", "known_error": "In our tests on 61 crystals, our DFT code and VASP agreed within 0.05 eV on a centre and 1 point on a share nine times in ten, but another choice of orbitals often changes a share by 10 to 60% of itself, and typically moves a centre by 0.1 eV, or by 0.3 for an early metal's d and 0.7 for a metal's p."}, "notes": ["Our DFT code projects the states on free atoms' orbitals, made orthogonal by Löwdin's method, and our own script averages over energy, so counts and shares are approximate.", "A shell's centre is the mean energy of the middle 80% of its filled states, over all its element's atoms, and its marks are the means around their 10% and 90% points. Its count includes its share of the bonds, so a formally empty shell has one too.", "Energies are from the Fermi level, and states are counted down to −12 eV, or −17 for Ta 5d and V 3d. A shell may have gaps between its marks, so its centre is a mean and needn't be a level. Weight in a distant band can pull a mark far out, and the centre too.", "Densities of states are of both spins, and are converged to about 5%, except beside narrow peaks and in dips. Those at the Fermi level are averaged over about 0.1 eV, so beside a steep edge they take in its tail.", "The rest of the states lies in shells that aren't named, such as most elements' outer s, or in no orbital, as between the atoms. Most metals' empty p shells aren't projected on, so their neighbours' counts and shares take in part of that weight.", "These states are calculated without spin–orbit coupling, which would split Au 5d and Ta 5d."], "values": {"filled_shells": {"Ta 5d": {"electrons_per_atom": 4.0, "centre_eV": -2.38, "lower_mark_eV": -5.8, "upper_mark_eV": -0.5}, "V 3d": {"electrons_per_atom": 4.0, "centre_eV": -1.37, "lower_mark_eV": -3.3, "upper_mark_eV": -0.4}, "Au 5d": {"electrons_per_atom": 9.5, "centre_eV": -5.41, "lower_mark_eV": -6.9, "upper_mark_eV": -3.4}}, "states_at_the_fermi_level_per_eV_per_atom": 0.69, "mean_states_per_eV_per_atom_in_ranges_from_the_fermi_level": {"−1.5 to 0 eV": 0.87, "−0.3 to 0 eV": 0.68, "0 to 0.3 eV": 0.6, "0 to 1.5 eV": 0.52}, "shares_at_the_fermi_level_percent": {"Ta 5d": 46, "V 3d": 28, "Au 5d": 6, "the rest": 20}, "states_at_the_fermi_level_per_eV_per_atom_of_its_element": {"Ta 5d": 0.8, "V 3d": 0.96, "Au 5d": 0.1}}, "structure": {"cell": {"a": 3.289, "c": 15.408}, "sites": [["Ta", "4e", 0, 0, 0.4049], ["V", "2a", 0, 0, 0], ["Au", "4e", 0, 0, 0.1962]], "relaxed_in": "r²SCAN", "starting_structure": "a calculated one from the Open Quantum Materials Database"}, "ground_state": {"method": "r²SCAN", "program": "our DFT code", "energy_above_hull_meV_per_atom": 18, "magnetic_order": "none"}, "notes_on_the_results": {"notes": ["Within 1.5 eV of the Fermi level the density of states, per eV and atom and averaged over about 0.1 eV, is highest (1.21) at −0.85 eV. It stays above half of that from −1.38 to +0.13 eV. Within 1.5 eV of the Fermi level it is lowest (0.32) at +0.70 eV."]}, "run_times": {"this_property": ["Our DFT code, r²SCAN single point with density of states (5 atoms, 11×11×11 k-mesh, 20×20×20 k-mesh for the density of states): 15 s on 16 vCPUs (AMD EPYC)."]}}